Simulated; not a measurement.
{"formula": "Ba3ZnIr2O9", "space_group": "P6_3/mmc", "property": "dielectric response", "method": {"name": "PBEsol+U (U = 2.5 eV on Ir) perturbation theory, at 0 K", "program": "dft", "known_error": "In our tests of PBEsol on magnetic insulators, nearly all with a U, the electronic permittivity was typically 17% above the measured one (17 crystals, whose mean errors ran from 5 to 40%), and the static one typically 15% off, mostly too high, and at worst by about 43% (19, many measured at room temperature), but no tested crystal had a moment on a 4d or 5d metal."}, "notes": ["The values leave out spin–orbit coupling.", "The remaining notes are on the crystal's structure and ground state.", "The magnetic orders were compared without spin–orbit coupling, which is strong on Ir, and can change which is lowest.", "r²SCAN can choose the wrong magnetic order, or give one to a crystal that really has none."], "caution": "The crystal's structure or ground state is in some doubt; see the notes after the results.", "values": {"static_permittivity": null, "electronic_permittivity": null, "ionic_permittivity": null, "refractive_index": null, "principal_refractive_indices": null, "birefringence": null, "reflectance_below_the_gap": null, "electronic_polarisability_Å3_per_formula_unit": null, "static_permittivity_tensor": null, "electronic_permittivity_tensor": null, "born_charges_e": null, "infrared_active_frequencies_cm-1": null, "permittivity_that_each_adds": null, "other_optical_frequencies_cm-1": null, "highest_polar_longitudinal_frequency_cm-1": null}, "structure": {"cell": {"a": 5.764, "c": 14.219}, "sites": [["Ba", "2b", 0, 0, 0.25], ["Ba", "4f", "1/3", "2/3", 0.0837], ["Zn", "2a", 0, 0, 0], ["Ir", "4f", "1/3", "2/3", 0.6607], ["O", "6h", 0.51, 0.02, 0.25], ["O", "12k", 0.1729, 0.3458, 0.5835]], "relaxed_in": "r²SCAN", "starting_structure": "a calculated one from the Materials Project"}, "ground_state": {"method": "r²SCAN", "program": "dft", "energy_above_hull_meV_per_atom": 9, "magnetic_order": "antiferromagnetic"}, "notes_on_the_results": {"notes": ["No permittivity is given. In r²SCAN the gap is under 0.3 eV, so the crystal was relaxed again in PBEsol+U, with a U of 2.5 eV on Ir. These results are for that crystal, and the structure that is given is the one from which it began. The new cell is 2.0% smaller, and its gap on the k-mesh is 0.03 eV. In PBEsol+U the crystal has no gap, so it screens a steady field completely.", "The remaining notes are on the crystal's structure and ground state.", "Without a U, the gap in r²SCAN of a compound with moments on an open d shell can be several times too narrow.", "By the formula's charges, its Ir has four 5d electrons, and in an octahedron spin–orbit coupling usually leaves such an ion with no moment (J = 0). So the real crystal may well have no moments on Ir, and no order of them. In our tests K₂OsBr₆ and Ba₂YIrO₆ kept their moments even with the coupling, though both are really non-magnetic (Warzanowski et al., doi:10.1103/PhysRevB.108.125120, 2023; and Hammerath et al., arXiv:1707.06027, 2017)."]}, "run_times": {"this_property": ["PBEsol+U single point, 5 runs (60 atoms, spin-polarised): from 18 s (12 k-points) to 48 s (120 k-points) on 16 vCPUs, summing to 2.2 min.", "PBEsol+U search for the lowest filling of the orbitals (60 atoms, 4 k-points, spin-polarised, light settings): 12 min on 16 vCPUs (Intel Xeon).", "PBEsol+U relaxation (60 atoms, 48 k-points, spin-polarised, 6 steps): 92 s on 16 vCPUs (Intel Xeon).", "PBEsol+U single point with band energies, 3 runs (60 atoms, 120 k-points, spin-polarised): from 52 s (bands at 17 k-points) to 5.4 min (bands at 91 k-points) on 16 vCPUs, summing to 7.9 min.", "Together these used 6.3 vCPU-hours."]}}